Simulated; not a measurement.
{"material": "amorphous Hf₅₁Sc₄₉ oxide", "family": "amorphous high-κ oxides", "design": {"base": "Hf", "second": "Sc", "second_percent": 49, "third": null, "third_percent": 0, "fourth": null, "fourth_percent": 0, "nitrogen": 0}, "nominal_atomic_percent": {"Hf": 18.51, "O": 63.7, "Sc": 17.79}, "method": "One cell of this glass, which learned potentials quenched from the melt and DFT then relaxed. One cell's values scatter about the glass's. Springs kept the hot anions from pairing. So fast a quench leaves more disorder than a real glass has, and the composition may really crystallise or unmix. VASP then calculated the cells in r²SCAN+rVV10 at one k-point, without spin. A cell counts as relaxed if no force is over 0.15 eV/Å. A learned potential proposes how the ions follow a strain or a field, and directions in which it slides are pinned. That can leave one cell's modulus a fifth too high. The moduli are Voigt's averages, an upper bound. Neighbours are counted within 1.32 times the cation's usual distance to its three nearest anions, and their means are over the cations. The mean bond length averages each kind of bond's median. The formation energy is from the elements' crystals and molecules, whose runs had their own cutoff and k-meshes, with no correction. The electrons' responses are plain r²SCAN's. The spectrum is of independent electrons on a finer mesh, with the empty bands raised by HSE06's shift. Tauc's line is fitted where α is 30,000 to 200,000 per cm, and no gap is given where it ends well below the cells' lowest transitions. The index is at 633 nm, from ε∞ in a finite field, with that spectrum's dispersion.", "check_against_measurements": {"summary": "Against measurements on dense films and bulk glasses of oxides and oxynitrides, this method's mean error, and its root-mean-square error in a change, were: density 1% low and 5% (45 cases); Young's modulus 18% low and 21% (29 cases); index 1% high and 3% (34 cases); dielectric constant κ 3% low and 37% (76 cases); Tauc gap 13% low and 23% (31 cases, and 1 with no value). Over amorphous materials of all sorts, they were 1% high and 2% for 50 bond lengths, and 1% high and 13% for 53 coordination numbers. No formation energy or thermal conductivity was compared.", "properties": {"density": {"bar": "met", "least_change_taken_as_resolved": "12%"}, "Young's modulus": {"bar": "missed, with an error in a change of 21% (23% among films), against a bar of 11% and 64% for predicting no change", "least_change_taken_as_resolved": "26%"}, "refractive index": {"bar": "missed, with an error in a change of 4.1% among films, against a bar of 3.5% and 19% for predicting no change", "least_change_taken_as_resolved": "7%"}, "dielectric constant κ": {"bar": "missed, with an error in a change of 37% (45% among films), against a bar of 15% and 90% for predicting no change", "least_change_taken_as_resolved": "57%"}, "Tauc gap": {"bar": "missed, with an error in a change of 23%, against a bar of 9% and 39% for predicting no change", "least_change_taken_as_resolved": "26%"}, "mean bond length": {"bar": "missed, with an error in a change of 2.7% among films, against a bar of 2% and 22% for predicting no change", "least_change_taken_as_resolved": "4%"}, "mean coordination number": {"bar": "missed, with an error in a change of 13% (15% among films), against a bar of 10% and 69% for predicting no change", "least_change_taken_as_resolved": "17%"}}}, "atoms_in_the_cell": {"Hf": 18, "O": 63, "Sc": 18}, "density_g_per_cm3": 7.07, "youngs_modulus_gpa": 145.782, "mean_coordination": 6.111, "mean_bond_length_angstrom": 2.105, "formation_energy_ev_per_atom": -3.789, "static_dielectric_constant": 19.15, "refractive_index": 2.109, "tauc_gap_ev": 5.618, "bulk_modulus_gpa": 144.204, "shear_modulus_gpa": 54.743, "electronic_dielectric_constant": 4.312, "hse06_gap_between_levels_at_gamma_ev": 5.256, "failures": [], "structure_from_the_learned_potential": {"cubic_cell_side_angstrom": 10.578, "positions_angstrom": {"Hf": [[1.764, 8.795, 6.228], [8.572, 8.633, 9.435], [8.723, 6.12, 7.157], [4.01, 3.525, 9.798], [9.574, 5.724, 0.76], [7.175, 7.492, 4.446], [9.24, 9.531, 6.488], [10.374, 3.761, 3.057], [1.018, 8.703, 0.702], [1.575, 3.856, 6.063], [4.007, 2.596, 3.914], [3.193, 0.667, 1.145], [0.978, 5.984, 8.546], [3.271, 8.996, 8.953], [6.258, 0.541, 9.535], [5.904, 8.284, 7.328], [1.223, 0.673, 3.907], [5.517, 10.196, 3.614]], "O": [[0.841, 4.75, 1.529], [5.692, 3.57, 3.053], [5.653, 6.26, 6.57], [1.732, 7.851, 8.214], [0.634, 6.828, 10.569], [10.527, 2.267, 4.481], [2.457, 2.024, 5.233], [4.196, 9.414, 2.323], [3.55, 4.326, 4.95], [1.6, 2.418, 7.572], [6.735, 3.222, 5.774], [9.735, 9.528, 0.422], [1.742, 10.115, 2.1], [8.403, 7.318, 0.522], [6.138, 5.937, 3.887], [4.831, 1.253, 2.382], [3.812, 4.377, 1.082], [8.469, 5.797, 5.153], [1.781, 10.193, 10.081], [2.461, 5.353, 7.093], [2.249, 4.798, 9.705], [7.226, 0.459, 2.859], [10.503, 5.004, 7.065], [10.149, 4.566, 9.704], [9.269, 5.451, 2.737], [9.769, 7.169, 8.523], [2.955, 7.968, 0.268], [8.904, 8.113, 3.641], [0.866, 7.663, 2.494], [2.403, 10.351, 7.559], [2.202, 7.296, 4.931], [10.46, 7.877, 5.961], [9.868, 0.127, 2.867], [4.958, 1.162, 5.075], [5.678, 6.581, 0.907], [8.343, 2.974, 3.086], [2.582, 2.072, 10.367], [5.408, 2.214, 10.548], [5.141, 0.166, 7.739], [5.076, 8.152, 9.198], [8.04, 0.375, 5.673], [7.752, 4.649, 8.11], [7.89, 4.502, 0.346], [9.984, 9.903, 8.274], [0.144, 2.384, 1.613], [7.878, 7.977, 6.334], [4.441, 10.325, 10.361], [6.519, 8.536, 2.721], [2.603, 9.869, 4.62], [2.485, 1.92, 2.756], [7.033, 9.56, 0.164], [3.823, 8.221, 6.911], [0.743, 4.854, 4.451], [3.438, 6.555, 2.647], [7.191, 1.97, 8.333], [7.306, 7.187, 8.568], [5.253, 4.933, 9.153], [10.219, 1.91, 9.67], [7.412, 9.741, 8.133], [5.828, 8.917, 5.195], [7.875, 1.596, 0.284], [4.44, 2.868, 7.766], [0.314, 10.376, 5.638]], "Sc": [[8.304, 9.14, 2.039], [6.563, 2.234, 1.751], [8.481, 3.174, 9.434], [3.47, 1.341, 6.88], [7.302, 4.325, 4.233], [6.523, 1.322, 6.58], [5.24, 8.496, 0.756], [4.99, 5.431, 2.333], [3.712, 6.234, 5.813], [2.673, 8.313, 3.215], [0.96, 3.318, 10.552], [10.457, 6.77, 4.168], [2.415, 5.931, 0.983], [0.883, 0.777, 8.55], [6.728, 5.908, 9.994], [8.766, 1.245, 4.044], [9.662, 0.975, 0.839], [5.883, 4.318, 7.325]]}}, "structure_relaxed_by_dft": {"cubic_cell_side_angstrom": 10.571, "positions_angstrom": {"Hf": [[1.765, 8.782, 6.236], [8.567, 8.631, 9.433], [8.719, 6.126, 7.154], [4.002, 3.514, 9.782], [9.566, 5.721, 0.765], [7.159, 7.49, 4.447], [9.235, 9.518, 6.484], [10.372, 3.752, 3.049], [1.03, 8.691, 0.687], [1.586, 3.867, 6.064], [3.993, 2.597, 3.899], [3.18, 0.663, 1.147], [0.978, 5.984, 8.541], [3.283, 8.989, 8.946], [6.25, 0.536, 9.539], [5.904, 8.287, 7.326], [1.223, 0.666, 3.906], [5.499, 10.196, 3.62]], "O": [[0.841, 4.744, 1.527], [5.689, 3.566, 3.056], [5.666, 6.257, 6.571], [1.731, 7.855, 8.216], [0.644, 6.813, 10.562], [10.519, 2.246, 4.46], [2.446, 2.022, 5.209], [4.177, 9.423, 2.316], [3.548, 4.321, 4.964], [1.6, 2.42, 7.56], [6.747, 3.215, 5.773], [9.739, 9.508, 0.419], [1.723, 10.098, 2.099], [8.401, 7.317, 0.531], [6.112, 5.939, 3.891], [4.813, 1.258, 2.386], [3.813, 4.358, 1.086], [8.45, 5.805, 5.153], [1.789, 10.188, 10.078], [2.465, 5.369, 7.096], [2.253, 4.79, 9.697], [7.202, 0.47, 2.871], [10.497, 5.006, 7.056], [10.144, 4.572, 9.692], [9.27, 5.452, 2.745], [9.765, 7.171, 8.529], [2.963, 7.959, 0.267], [8.899, 8.116, 3.657], [0.867, 7.641, 2.484], [2.405, 10.345, 7.551], [2.203, 7.289, 4.927], [10.455, 7.854, 5.971], [9.837, 0.124, 2.844], [4.953, 1.173, 5.071], [5.684, 6.582, 0.895], [8.341, 2.981, 3.085], [2.57, 2.067, 10.35], [5.397, 2.209, 10.545], [5.138, 0.159, 7.733], [5.094, 8.162, 9.199], [8.045, 0.375, 5.674], [7.746, 4.656, 8.12], [7.887, 4.49, 0.359], [9.991, 9.894, 8.272], [0.128, 2.383, 1.593], [7.868, 7.98, 6.329], [4.441, 10.324, 10.355], [6.507, 8.539, 2.728], [2.61, 9.865, 4.623], [2.463, 1.921, 2.734], [7.032, 9.557, 0.168], [3.82, 8.212, 6.915], [0.746, 4.842, 4.451], [3.448, 6.554, 2.642], [7.161, 1.992, 8.333], [7.309, 7.193, 8.56], [5.249, 4.926, 9.147], [10.209, 1.909, 9.653], [7.416, 9.748, 8.125], [5.815, 8.921, 5.203], [7.864, 1.585, 0.277], [4.431, 2.857, 7.751], [0.312, 10.356, 5.629]], "Sc": [[8.308, 9.143, 2.056], [6.556, 2.229, 1.753], [8.476, 3.175, 9.424], [3.477, 1.326, 6.851], [7.291, 4.328, 4.231], [6.523, 1.315, 6.583], [5.237, 8.493, 0.767], [4.998, 5.43, 2.316], [3.722, 6.234, 5.811], [2.667, 8.303, 3.209], [0.956, 3.316, 10.537], [10.462, 6.761, 4.169], [2.417, 5.918, 0.983], [0.888, 0.774, 8.546], [6.735, 5.899, 9.973], [8.753, 1.249, 4.041], [9.656, 0.964, 0.822], [5.88, 4.302, 7.324]]}}, "run_times": ["melt and quench on the learned potential PET-MAD-S 1.6 (with VASP's single points, to correct its pressure), 6 runs (99 to 102 atoms): 4,154 to 8,213 s each on 4 vCPUs (AMD EPYC, Intel Xeon).", "r²SCAN+rVV10 relaxation in VASP, 6 runs (99 to 102 atoms): 336 to 655 s each on 16 vCPUs (AMD EPYC, Intel Xeon).", "r²SCAN response to a field in VASP, 4 runs (99 to 102 atoms): 1,469 to 3,543 s each on 16 vCPUs (AMD EPYC).", "r²SCAN+rVV10 force constants in VASP, 4 runs (99 to 102 atoms): 795 to 842 s each on 16 vCPUs (AMD EPYC, Intel Xeon).", "r²SCAN+rVV10 elastic constants in VASP, 6 runs (99 to 102 atoms): 792 to 2,202 s each on 16 vCPUs (AMD EPYC, Intel Xeon).", "HSE06 levels in VASP, 4 runs (99 to 102 atoms): 155 to 380 s each on 16 vCPUs (AMD EPYC).", "r²SCAN optical spectrum in VASP, 4 runs (99 to 102 atoms): 543 to 980 s each on 16 vCPUs (AMD EPYC, Intel Xeon)."]}